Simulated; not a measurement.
{"formula": "PbTiO3", "space_group": "C2/c", "property": "point defect", "of": {"defect": "Pb on Ti's site", "site": ["Ti", "4e", 0, 0.4304, 0.25]}, "method": {"name": "r²SCAN supercell at one k-point, searched from several starting structures in PBEsol, corrected for its size, and set against HSE06's band edges", "program": "VASP 6.6.1, with our DFT code for the band edges and the permittivity, and pydefect 0.10.1 for the correction"}, "notes": ["The band edges are HSE06's, by our DFT code, 3.9 eV apart. Aligned by the mean electrostatic potential, HSE06's valence-band top lies 0.45 eV below r²SCAN's, and its conduction-band bottom 0.42 eV above r²SCAN's, whose gap is 2.99 eV with the supercell's settings. These values leave out spin–orbit coupling, which narrows the ground state's gap by 0.09 eV. Unless it is said below, a deep level stays put while those edges move, so its depth changes by that edge's shift.", "An electron that might trap itself beside it wasn't sought. Only the nearest neighbours are listed, so longer bonds may be left out.", "The remaining notes are on the crystal's structure and ground state.", "In a wide-gap oxide of Ti, V, Nb, Ta, Mo or W, the gap in r²SCAN is typically 0 to 15% below the measured edge of absorption, by our tests."], "caution": "Some of these results are doubtful; see the notes after them.", "structure": {"cell": {"a": 10.282, "b": 11.968, "c": 5.163, "beta": 88.39}, "sites": [["Pb", "8f", 0.1973, 0.1523, 0.2499], ["Ti", "4e", 0, 0.4304, 0.25], ["Ti", "4e", 0, 0.6977, 0.25], ["O", "8f", 0.0962, 0.4388, 0.9158], ["O", "8f", 0.102, 0.323, 0.4198], ["O", "8f", 0.1381, 0.2159, 0.8516]], "relaxed_in": "r²SCAN", "starting_structure": "a calculated one from the Alexandria database"}, "values": {"stable_charges": null, "transition_levels": null, "formation_energy_with_fermi_level_at_valence_band_top_eV": null, "formation_energy_with_fermi_level_in_mid_gap_eV": null}, "ground_state": {"method": "r²SCAN", "program": "our DFT code", "energy_above_hull_meV_per_atom": 44, "magnetic_order": "none"}, "notes_on_the_results": {"notes": ["Charges from +2 to −2 were calculated, in a supercell of 60 atoms whose images lie 9.5 Å apart. There, at one mean-value k-point, away from Γ, VASP relaxed 18 defect structures with PBEsol, and then, with r²SCAN, the best at each charge that the defect held. A relaxation stops, often at its first step in the second functional, once it is predicted to gain under 4 meV more in the first or 8 meV in the second, and that gain is counted. One that runs out of steps may have up to 50 meV left. The size correction (after Kumagai and Oba) uses a static permittivity of 22 to 56 by axis. Of two sites it is on the one that is lowest at a charge of 0, by 0.23 eV in PBEsol. Its other charges were started only there, and on another site its levels may differ.", "The defect's levels aren't settled, since at a charge of −2 the whole cell rearranged. Started from the same rearrangement, the perfect supercell gains nothing that matters in PBEsol, so the rearrangement is the defect's own, and reaches too far for this cell.", "The study goes on without counting those runs of the defect, so none of the numbers below is settled. That leaves no calculated state at a charge of −2, though one there may be stable. It may lie far lower, so any formation energy below may be far too high, and any charge beyond those that were calculated is a guess. As the Fermi level rises through the gap, the defect's charge goes from +1 to 0, then −1. (+1/0) lies 0.48 eV above the valence-band top and 3.38 eV below the conduction-band bottom: its hole traps itself on and around one Pb (one with 4 O neighbours). That comes from the closed shell's own orbital, counted from the band edge, which avoids the self-interaction that spreads such a carrier. This level moves with that edge, so HSE06's shift is no part of its depth. In our tests a carrier that spreads this far over its neighbours came out 0.2 to 0.3 eV too deep in a cell of the usual size. This study doesn't try the perfect crystal, which may trap a hole as deeply by itself. (0/−1) lies 2.84 eV above the valence-band top and 1.01 eV below the conduction-band bottom.", "At a charge of 0, it has 6 O at 2.11 to 2.18 Å, where Ti had 6 O at 1.89 to 2.05 Å. At a charge of −1, with one unpaired electron and 52% of the atoms' spin on one Pb and two O, it has 6 O at 2.20 to 2.33 Å, where Ti had 6 O at 1.89 to 2.05 Å. At a charge of +1 the defect has the trapped hole. 28% of its orbital is on one Pb, with 40% in all on three O nearby. The Pb's 4 bonds to O, of 2.29 to 2.43 Å, shorten by between 0.08 and 0.14 Å. The Pb moves 0.24 Å relative to those neighbours.", "Formation energy, not settled: 1.32 eV with the Fermi level in mid-gap (0.85 eV at the valence-band top and 0.31 eV at the conduction-band bottom), under the conditions of growth that favour the defect most, with chemical potentials, counted from the elements at 0 K, of −1.40 eV for Pb and −7.89 eV for Ti, in equilibrium with O₂ gas at 1000 K and 1 bar, solid PbO from the Materials Project and solid PbTi₃O₇ from the Materials Project. Under the conditions that favour it least, it costs 1.40 eV more. These energies put the crystal 17 meV per atom above its competing phases of other formulas, which is within the functional's error, so it is taken as level with them, which narrows the chemical potentials' range or fixes them.", "At a charge of −1 the defect can capture a hole from the valence-band top, which frees 2.84 eV. Its luminescence isn't settled, since its levels aren't, so these numbers are only for information. The atoms then move, by 3.4 amu^½ Å in mass-weighted distance, and give 1.01 eV to phonons, so the emission peaks at 1.83 eV. Of that relaxation, 0.29 eV is the correction for the cell's size, mostly for the ions' polarisation beyond it. The motion and its forces are only those within the cell. By the forces that set off that motion, the phonons' mean energy is 57 meV, and so the Huang–Rhys factor is 18. That makes the band 0.56 eV wide at half its height in the cold, and 0.63 eV at 300 K. The two states' parabolas cross 0.83 eV up, which is the classical barrier to capture without light. Any error in HSE06's gap passes into these energies.", "At a charge of −2 at least one starting structure didn't settle, or rearranged the whole cell, and is left out.", "These further numbers aren't settled. A state at a charge of −2 isn't counted, since the whole cell rearranged. If it is counted, then by r²SCAN's own states, at +2, +1, 0, −1 and −2, without the trapped one, (0/−2) lies 1.73 eV below the conduction-band bottom.", "The remaining notes are on the crystal's structure and ground state.", "The crystal's relaxation moved far from the starting structure.", "The crystal lies 44 meV per atom above another structure of this formula, a measured one (COD 2107521) in space group P4mm."], "on_the_method": {"known_error": "This sort of defect wasn't checked systematically, but donors' levels deeper than 0.1 eV were 0.4 eV from measured ones on average, and anion vacancies' 0.6 eV; formation energies were 0.5 eV off for Schottky and Frenkel pairs, nearly all in halides, and a like calculation of neutral oxygen vacancies was 0.8 eV off."}}, "run_times": {"this_property": ["Our DFT code, r²SCAN single point (20 atoms, 30 k-points): 6 s on 4 vCPUs (AMD EPYC).", "Our DFT code, HSE06 single point with band energies (20 atoms, 16 k-points, bands at 3 k-points): 80 s on 16 vCPUs (Intel Xeon).", "Our DFT code, r²SCAN single point with band energies (20 atoms, 54 k-points, bands at 4 k-points): 16 s on 4 vCPUs (Intel Xeon).", "Our DFT code, r²SCAN DFPT Γ-point phonons, permittivity and Born charges with their ground state (20 atoms, 30 k-points, further k-points of its own for the field's response): 29 s on 16 vCPUs (AMD EPYC).", "pydefect, finite-size charge corrections, 22 runs: 2 to 3 s each on 4 vCPUs, summing to 46 s.", "Its runs, timed or not, include those on the perfect crystal, and any on an element, but not those behind its hull of competing phases."]}}